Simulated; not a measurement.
{"formula": "Sr3Au2In7", "space_group": "R-3m", "property": "electric field gradients and quadrupole couplings", "method": {"name": "r²SCAN", "program": "dft", "known_error": "These runs use's own PAW data, which differ from the ground state's."}, "notes": ["The gradients are for atoms at rest. Vzz is the tensor's principal value of largest size. A coupling is the size of eQVzz/h, for the isotope's tabulated quadrupole moment Q (Stone, IAEA, INDC(NDS)-0833, 2021). A site's number counts its element's sites in the structure's order.", "Spin–orbit coupling is left out, which can move the gradients at and beside Au and In. In our tests it moved some heavy elements' by next to nothing, and Bi's in Bi₂Se₃ by over half."], "caution": "Some of these results are doubtful; see the notes after them.", "values": {"sites": {"Sr1": {"Vzz_1e21_V_per_m2": 3.46, "asymmetry": 0.0, "isotope": "87Sr", "quadrupole_coupling_size_MHz": 25.5, "highest_NQR_line_MHz": 4.25}, "Sr2": {"Vzz_1e21_V_per_m2": -0.31, "asymmetry": 0.0, "isotope": "87Sr", "quadrupole_coupling_size_MHz": 2.32, "highest_NQR_line_MHz": 0.386}, "Au": {"Vzz_1e21_V_per_m2": -10.2, "asymmetry": 0.0, "Vzz_axis": "along c", "isotope": "197Au", "quadrupole_coupling_size_MHz": 135, "highest_NQR_line_MHz": 67.5}, "In1": {"Vzz_1e21_V_per_m2": 5.05, "asymmetry": 0.0, "isotope": "115In", "quadrupole_coupling_size_MHz": 94.3, "highest_NQR_line_MHz": 15.7}, "In2": {"Vzz_1e21_V_per_m2": 5.67, "asymmetry": 0.79, "isotope": "115In", "quadrupole_coupling_size_MHz": 106, "highest_NQR_line_MHz": 16.7}}}, "structure": {"cell": {"a": 6.223, "c": 28.682}, "sites": [["Sr", "3a", 0, 0, 0], ["Sr", "6c", 0, 0, 0.1424], ["Au", "6c", 0, 0, 0.3365], ["In", "3b", 0, 0, 0.5], ["In", "18h", 0.1624, 0.8376, 0.2551]], "relaxed_in": "r²SCAN", "starting_structure": "a calculated one from the Alexandria database"}, "ground_state": {"method": "r²SCAN", "program": "dft", "energy_above_hull_meV_per_atom": 92, "magnetic_order": "none"}, "notes_on_the_results": {"notes": ["At Au, a coarser mesh of k-points changes the gradient by 9%.", "By Löwdin's projections in the DFT code, Au's d orbitals hold 9.66 electrons, and dxy + dx²−y² − (dxz + dyz)/2 − dz² is +0.07, with z along the axis of Vzz. These counts move charge from anions to cations, so they compare only between sites with like neighbours, and to about 0.03 electron. A positive imbalance makes Vzz more positive, but uneven p orbitals, which aren't counted, often outweigh it.", "The gradient at Au is less sure than the known error says. Those of linear gold(I) were 11 to 38% too small, and those of square-planar gold(III) up to 1.9 mm/s off, most of all where the measured one is near zero.", "At Sr1, Sr2, In1 and In2, a coarser mesh of k-points may change the gradient by up to a quarter, or by 0.04 × 10²¹ V/m² where it is small."]}, "run_times": {"this_property": ["r²SCAN single point with electric field gradients (12 atoms, 700 k-points): 34 s on 4 vCPUs (Intel Xeon).", "r²SCAN single point with electric field gradients on a coarser k-mesh as a check (12 atoms, 320 k-points): 37 s on 4 vCPUs (Intel Xeon).", "r²SCAN single point (12 atoms, 320 k-points): 24 s on 4 vCPUs (AMD EPYC).", "Together these used 6.3 vCPU-minutes."]}}